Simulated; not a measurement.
{"formula": "Cu3ZrTe4", "space_group": "P-43m", "property": "relaxed structure and formation energy", "method": {"name": "r²SCAN+rVV10", "program": "dft", "known_error": "On compounds with a large volume per atom in our tests, it missed measured formation enthalpies by 0.06 eV per atom and volumes by 1.7% on average. Its competing phases and elements may have used any of our builds. Put on one zero, their energies agreed within 0.13 meV per atom in nine of ten, but about one magnetic run in fifty ended in another state."}, "notes": ["A learned potential took the relaxation's first steps, and DFT finished it. No distortion of lower symmetry was looked for, except any that an order of spins or orbitals brings, so the crystal may be unstable against one.", "The values with spin–orbit coupling rest on a further run, with no atom moved. All the others leave it out.", "The hull is built from a list of measured and predicted phases of these elements, in the same method. Most of those were relaxed by a learned potential and then loosely by DFT, which in a few left the potential's cell as it was.", "In our tests the cohesive energies of 22 transition metals missed by 0.4 eV per atom on average, and a compound carries its elements' errors in proportion.", "The states at the Fermi level are averaged over about 0.1 eV.", "The formation energy is relative to fcc Cu, ω-Zr (lower in r²SCAN+rVV10 than its usual form) and trigonal Te.", "Our list of phases has no other structure of this formula, so none was compared."], "values": {"formation_energy_eV_per_atom": -0.396, "energy_above_hull_meV_per_atom": 68, "cohesive_energy_eV_per_atom": 3.95, "band_gap_eV": 0.0, "states_at_fermi_level_per_eV_per_atom": 0.74, "unenhanced_sommerfeld_coefficient_mJ_per_K2_per_mol_of_atoms": 1.75, "density_g_per_cm3": 6.3, "volume_Å3_per_atom": 26.11, "magnetic_order": "none", "formation_energy_with_spin_orbit_eV_per_atom": -0.394, "band_gap_with_spin_orbit_eV": 0.0, "states_at_fermi_level_with_spin_orbit_per_eV_per_atom": 0.7, "dimensions_of_bonding": 3, "is_polar": false, "nearest_neighbours_Å": {"Cu–Te": 2.63, "Zr–Te": 2.75}, "neighbours": {"Cu": "4 Te at 2.63 Å and 2 Zr at 2.97 Å [CuTe₄ tetrahedron, angles 106 to 117°]", "Zr": "4 Te at 2.75 Å and 6 Cu at 2.97 Å [ZrTe₄ tetrahedron]", "Te": "3 Cu at 2.63 Å and 1 Zr at 2.75 Å"}, "lowest_mixture_of_other_formulas": [{"formula": "Cu2ZrTe3", "space_group": "C2/m", "share_of_atoms": 0.708, "formation_energy_eV_per_atom": -0.595, "structure_is_from": "the Materials Project"}, {"formula": "Cu5Te4", "space_group": "Pmm2", "share_of_atoms": 0.25, "formation_energy_eV_per_atom": -0.076, "structure_is_from": "our own calculations"}, {"formula": "ZrTe5", "space_group": "Cmcm", "share_of_atoms": 0.042, "formation_energy_eV_per_atom": -0.573, "structure_is_from": "the Materials Project"}], "energy_above_that_mixture_meV_per_atom": 68}, "structure": {"cell": {"a": 5.933}, "sites": [["Cu", "3c", 0, 0.5, 0.5], ["Zr", "1b", 0.5, 0.5, 0.5], ["Te", "4e", 0.2327, 0.2327, 0.2327]], "relaxed_in": "r²SCAN+rVV10", "before_relaxation": {"source": "a calculated one from the Alexandria database", "space_group": "P-43m", "cell": {"a": 6.025}, "sites": [["Cu", "3c", 0, 0.5, 0.5], ["Zr", "1b", 0.5, 0.5, 0.5], ["Te", "4e", 0.2352, 0.2352, 0.2352]]}}, "notes_on_the_results": {"notes": ["Through its 4 Te, Cu shares edges with 2 Zr, and corners with 8 Cu (Cu–Te–Cu 106°). Through its 4 Te, Zr shares edges with 6 Cu.", "The relaxed crystal is itself among the listed phases, one from Alexandria.", "No lower state came from starting with parallel or opposed spins."]}, "run_times": {"relaxation_and_ground_state": ["The learned potential PET-MAD, first guess at the structure, which DFT may not use (8 atoms): 13 s on 4 vCPUs (AMD EPYC).", "r²SCAN+rVV10 single point, 7 runs (8 atoms): from 10 s (256 k-points, light settings) to 29 s (256 k-points, spin-polarised, light settings) on 4 vCPUs (AMD EPYC), summing to 2.0 min.", "r²SCAN+rVV10 single point, 2 runs (16 atoms, 128 k-points, spin-polarised, light settings): 23 to 29 s each on 16 vCPUs (AMD EPYC).", "r²SCAN+rVV10 relaxation (8 atoms, 256 k-points, 5 steps): 13 s on 16 vCPUs (AMD EPYC).", "r²SCAN+rVV10 single point with band energies (8 atoms, 256 k-points, bands at 72 k-points): 24 s on 4 vCPUs (AMD EPYC).", "r²SCAN+rVV10 single point with density of states (8 atoms, 5×5×5 k-mesh, 10×10×10 k-mesh for the density of states): 16 s on 4 vCPUs (AMD EPYC).", "r²SCAN+rVV10+SOC single point with density of states (8 atoms, 5×5×5 k-mesh, 10×10×10 k-mesh for the density of states): 25 s on 16 vCPUs (AMD EPYC).", "Together these used 36 vCPU-minutes."]}}